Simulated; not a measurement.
{"formula": "Pd8Au2Sn", "space_group": "C2/m", "property": "Mössbauer parameters", "of": {"nucleus": "197Au"}, "method": {"name": "r²SCAN", "program": "dft", "known_error": "Those of linear gold(I) were 11 to 38% too small, and those of square-planar gold(III) up to 1.9 mm/s off, most of all where the measured one is near zero."}, "notes": ["Spin–orbit coupling is left out, which can move the gradients at and beside Au and Sn. In our tests it moved some heavy elements' by next to nothing, and Bi's in Bi₂Se₃ by over half.", "Where the asymmetry is near 1, the signs and Vzz's axis say little."], "values": {"sites": {"Au": {"isomer_shift_mm_per_s": null, "quadrupole_splitting_mm_per_s": 0.1, "Vzz_1e21_V_per_m2": 0.86, "asymmetry": 0.85, "Vzz_axis": "along b"}}}, "structure": {"cell": {"a": 14.253, "b": 4.02, "c": 6.27, "beta": 105.4}, "sites": [["Pd", "4i", 0.0893, 0, 0.451], ["Pd", "4i", 0.1798, 0, 0.9084], ["Pd", "4i", 0.3647, 0, 0.8224], ["Pd", "4i", 0.4557, 0, 0.2743], ["Au", "4i", 0.2741, 0, 0.361], ["Sn", "2a", 0, 0, 0]], "relaxed_in": "r²SCAN", "starting_structure": "a guess, made by putting other elements into another crystal's structure, and relaxing or resizing it with learned potentials"}, "ground_state": {"method": "r²SCAN", "program": "dft", "energy_above_hull_meV_per_atom": 0, "magnetic_order": "none"}, "notes_on_the_results": {"notes": ["The parameters are for atoms at rest. Velocities are for the γ ray of 77.3 keV. The splitting has the sign of eQVzz, for the ground level's tabulated quadrupole moment Q of +547 mb (Stone, IAEA, INDC(NDS)-0833, 2021).", "At Au the isomer shift comes out as +0.85 mm/s.", "At Au, a coarser mesh of k-points changes the quadrupole splitting by 0.02 mm/s.", "By Löwdin's projections in the DFT code, Au's d orbitals hold 9.72 electrons, and dxy + dx²−y² − (dxz + dyz)/2 − dz² is 0.00, with z along the axis of Vzz. These counts move charge from anions to cations, so they compare only between sites with like neighbours, and to about 0.03 electron. A positive imbalance makes Vzz more positive, but uneven p orbitals, which aren't counted, often outweigh it.", "The isomer shift is against a source in Pt, from the density at the nucleus by a straight line that is fitted to the measured shifts of 12 sites. It misses those by nearly a fifth of their range, so the shift isn't given as a value."]}, "run_times": {"this_property": ["r²SCAN single point with electric field gradients (11 atoms, 1,250 k-points): 38 s on 16 vCPUs (Intel Xeon).", "r²SCAN single point with electric field gradients on a coarser k-mesh as a check (11 atoms, 576 k-points): 1.8 min on 4 vCPUs (Intel Xeon).", "r²SCAN single point (11 atoms, 576 k-points): 28 s on 16 vCPUs (AMD EPYC).", "Together these used 25 vCPU-minutes."]}}